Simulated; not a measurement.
{"formula": "Na2Ni(CO3)2", "space_group": "R-3", "property": "magnetic ground state among collinear orders", "method": {"name": "r²SCAN+U (U = 2.4 eV on Ni)", "program": "dft", "known_error": "On oxides and halides with a U in our tests, it told rightly whether a magnet has a net moment or is an antiferromagnet in 158 of 184, missed measured ordered moments by 0.3 μB on average, and gave an order to 10 of 11 that really have none. Its competing phases and elements may have used any of our builds. Put on one zero, their energies agreed within 0.13 meV per atom in nine of ten, but about one magnetic run in fifty ended in another state."}, "notes": ["The moments are spins alone, and a site's is that within a sphere whose radius is about 0.4 of its atom's shortest bond.", "In our tests on oxides of divalent Mn or Ni, the gap in r²SCAN with a U was mostly too narrow, by up to 1.8 eV.", "The nearest spins form triangles, whose three spins can't all be opposed. So a non-collinear order, which this search leaves out, may be lower."], "caution": "Some of these results are doubtful; see the notes after them.", "values": {"magnetic_order": "antiferromagnetic", "kind_of_order_is_decided_in_this_method": true, "net_moment_μB_per_formula_unit": 0.0, "site_moments_μB": {"Ni": [1.73, -1.73]}, "list_of_orders": [{"order": "the ground state's order (spins opposed in 2/3 of the Ni–Ni pairs at 4.90 Å and 2/3 at 6.09 Å)", "energy_meV_per_magnetic_atom": -1.6}, {"order": "spins opposed in 2/3 of the Ni–Ni pairs at 4.90 Å and 1/3 at 6.09 Å", "energy_meV_per_magnetic_atom": -1.6}, {"order": "spins opposed in none of the Ni–Ni pairs at 4.90 Å and all at 6.09 Å", "energy_meV_per_magnetic_atom": 0.0}, {"order": "parallel spins", "energy_meV_per_magnetic_atom": 0}]}, "structure": {"cell": {"a": 4.895, "c": 16.17}, "sites": [["Na", "6c", 0, 0, 0.1931], ["Ni", "3a", 0, 0, 0], ["C", "6c", 0, 0, 0.408], ["O", "18f", 0.0458, 0.4381, 0.2566]], "relaxed_in": "r²SCAN+U (U = 2.4 eV on Ni)", "starting_structure": "a calculated one from the Alexandria database"}, "ground_state": {"method": "r²SCAN+U", "program": "dft", "energy_above_hull_meV_per_atom": 6}, "notes_on_the_results": {"notes": ["By their coarse meshes of k-points, the list's energies can be several meV off.", "Spins are opposed in 2/3 of the Ni–Ni pairs at 4.90 Å and in 2/3 at 6.09 Å. The spins form alternating (012) layers, 3.8 Å apart.", "This is the lowest state found from five collinear starts. The list's distances and energies, per Ni, are from rougher runs with fewer k-points, on the structure relaxed from parallel spins. With the full k-points, and relaxed only where that promised a gain, this state lies 1.6 meV per Ni below parallel spins. Relaxing this order promised next to no gain, so its structure is the one to which the parallel start relaxed. The list leaves out the state without moments, which lies at +2668."]}}